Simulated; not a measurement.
{"title": "Selective deposition: the packing of a layer of SiMe₂(nOct)(NMe₂) [(dimethylamino)dimethyl(octyl)silane] on bare Ru(0001)", "series": [{"series": "Selective deposition: a layer of SiMe₂(nOct)(NMe₂) [(dimethylamino)dimethyl(octyl)silane] on each surface", "what_changes": "the surface"}, {"series": "Selective deposition: a layer of each inhibitor on bare Ru(0001)", "what_changes": "the inhibitor"}], "layer": "a layer of SiC₁₂H₂₈N from SiMe₂(nOct)(NMe₂), held by C–Ru and N–Ru bonds", "equation": "SiMe₂(nOct)(NMe₂) → SiC₁₂H₂₈N* + ½ H₂", "notation": "A star marks what is bound to the surface.", "method": {"slab": "The slab was cut from the bulk crystal, with 4 atomic layers. The lowest 2 are held at the bulk's places. Its pattern was then repeated in a wider cell. For this record DFT relaxed all but the 50 held atoms of the slab's 100 (Ru₁₀₀), in a periodic cell of 13.49 by 13.49 Å at 120° (1.57 nm²) that is 32.5 Å high.", "dft": "Plane-wave PAW DFT, with a cutoff of 510 eV (around which the plane waves fade out), a 2×2 mesh of k-points shifted from Γ by 0.5 and 0.5 of a step, Gaussian smearing of 0.2 eV and a dipole correction. Each gas is one molecule in a box, at the same cutoff. Structures were converged on r²SCAN+rVV10's own forces, nearly always to 0.04 eV/Å, and to 0.1 unless a doubt says otherwise, by our optimiser, in which a learned potential only chooses the next point. Each energy is then a single point with a search for lower electronic states, magnetic ones included. The values in optB88-vdW, rev-vdW-DF2 and RPBE are such single points on r²SCAN+rVV10's structures, and not those methods' own minima or saddles. RPBE has no dispersion term, so can put a state that dispersion binds, as it does a large adsorbed molecule, far too high.", "form": "Its form is the product of a first reaction on the clean face: scission of one of its C–H bonds. Our rule on r²SCAN+rVV10's rates picked it as the likeliest to last, of the forms that were calculated. The hydrogen that it leaves on the face is taken to go as H₂, with no barrier calculated. The fragment may well go on to lose more, which this layer leaves out.", "search": "Molecules were added one at a time, from 405 starts in all, which the potential PET-MAD (PET-MAD-S 1.6, learned from r²SCAN without spin), with D3(BJ) added, relaxed and ranked. The molecules could change their sites, and evenly spaced starts were tried too. The best were also annealed from 450 K with a second learned potential. At each listed coverage DFT took a few steps from the best few of each search, and relaxed the lowest. A lower packing may exist.", "lower_forms": "In r²SCAN+rVV10, the search for a molecule's loss from this layer found the cell with 3 molecules 0.31 eV lower. DFT relaxed each such form, in which molecules or protons have moved. The energies below are the lowest forms', but the structures, their other properties and the run times are the first search's."}, "known_errors": ["This method's transition states missed our check against measurements: r²SCAN+rVV10 put 18 of 19, mostly of small molecules on silicon and metals, lower against the gas than experiments do, and was off by 0.38 eV on average (76% of their mean size, or 3.7 decades in a rate at 250 °C), and rev-vdW-DF2 by 0.30 eV (59%). A second check judged r²SCAN+rVV10's mean errors by pass marks that we fixed beforehand. Its measurements are mostly of small molecules, and its desorptions mostly of weakly bound ones, near 200 K. The 55 free-energy barriers to desorption from metals were 22% off, mostly too high, which passes, but is no better than guessing one value for all (rev-vdW-DF2 was 30% off, mostly too low, and misses). Without Au and Ag r²SCAN+rVV10's error is 32%, which would miss. The 31 on bare oxides and graphite were 18% off, which passes (rev-vdW-DF2 was 29% off, and misses). The 20 prefactors of desorption were 1.5 decades off, mostly too high, which only just passes, but is no better than guessing one value for all. The 16 free-energy barriers to a first reaction on metals were 26% off, mostly too low, which misses (rev-vdW-DF2 was 26% off, mostly too low, and misses). The 14 free-energy barriers to a layer's decomposition on metals were 51% off, mostly too high, which misses, and is no better than guessing one value for all (rev-vdW-DF2 was 50% off, and misses). The worst was four times too high, in a perfect layer that left its fragments no free site, and 3 more layers gave no value. The 10 chances that a precursor reacts at a collision were 4.2 decades off, too high in 8, which misses, and is no better than guessing one value for all (rev-vdW-DF2 was 4.0 decades off, too high in 8, and misses). About half of those references are our estimates from the dose that saturates a face, whereas the calculation is for its best site. The 12 chances that H₂ or CH₄ reacts at a collision with a metal were 1.6 decades off, too high in 12, which passes (rev-vdW-DF2 was 1.0 decades off, too high in 10, and passes). The 43 full layers' densities were 27% off, which misses. On metals the outcome was right for 42 of 43 molecules that react on heating, and 18 of 27 that leave whole, which misses. Another 5 of its slowest cases hadn't ended. No rate was checked for a precursor of Mo, Ru or Hf, on a native oxide, or for any precursor on a layer.", "Of 30 random early layers that were searched again, twice as hard and from another seed, 28 (nine on conductors) were compared in r²SCAN+rVV10, as the other two had since been given another form. The full layer's count changed in 10 (36%), by one molecule in seven and by two in three, so its density is rough. At the same coverage the mean energy of adding moved by 0.05 eV on average (4% of its mean size), either way. The first molecule's moved by over 0.1 eV in five, and by 0.69 eV (32%) at most.", "Every molecule takes one form, that of the first on the clean face, and counts only if it lies about as close to the face as that. Later reactions, such as further bonds to the face or cross-links, are left out, as are the barriers to adding each molecule. The cell holds a whole number of molecules, so the density comes in steps of 0.63 per nm². A real layer has disorder and gaps that so small a cell can't show.", "Energies are electronic ones, extrapolated to no smearing, with no zero-point, thermal or entropy terms and no spin–orbit coupling. They hold for this slab and coverage, and the slab's size wasn't varied for this case.", "These are calculated steps on ideal slabs, and no forecast of whether or where a film grows, even where the methods agree. A rule that we built on such steps called 22 of 50 published cases of selective deposition rightly (44%), where always saying “no selectivity” gets 25."], "coverages": {"about": "An energy of adding is the equation's, for each molecule that was added since the row before, and is negative where that is favourable. Heights are those of each molecule's top atom above the clean face's four highest heavy atoms. The hidden share and the widest opening (a circle's diameter) are of the molecules' van der Waals spheres, seen from straight above. The spacing is the mean distance to the nearest molecule's foot. Charges are Bader's, for each molecule's largest fragment. All but the energies are r²SCAN+rVV10's.", "in_order": [{"molecules": 0, "per_nm2": 0.0, "dipole_e_Å": 0.04, "work_function_eV": 5.14}, {"molecules": 1, "per_nm2": 0.6, "bonds_to_the_face": {"C–Ru": {"for_each_molecule": 2.0, "mean_Å": 2.25}, "N–Ru": {"for_each_molecule": 1.0, "mean_Å": 2.29}}, "heights_Å": [5.4], "spacing_Å": 13.5, "hidden_share": 0.5, "widest_opening_Å": 6.8, "charge_e": -0.38, "dipole_e_Å": 1.11, "work_function_eV": 3.9}, {"molecules": 2, "per_nm2": 1.3, "bonds_to_the_face": {"C–Ru": {"for_each_molecule": 1.0, "mean_Å": 2.14}, "N–Ru": {"for_each_molecule": 1.0, "mean_Å": 2.28}}, "heights_Å": [6.6, 6.8], "spacing_Å": 4.9, "hidden_share": 0.92, "widest_opening_Å": 1.4, "charge_e": -0.36, "dipole_e_Å": 1.49, "work_function_eV": 3.44}, {"molecules": 3, "per_nm2": 1.9, "is": "the full layer", "energy_of_adding": "In r²SCAN+rVV10 it's -0.96 eV between the first search's packings, and -1.27 between the lowest forms found. What lowered one of the two cells may lower the other too, so it probably lies between those.", "bonds_to_the_face": {"C–Ru": {"for_each_molecule": 3.0, "mean_Å": 2.22}, "N–Ru": {"for_each_molecule": 1.0, "mean_Å": 2.31}, "Si–Ru": {"for_each_molecule": 0.3, "mean_Å": 2.39}}, "heights_Å": [7.8, 9.0, 11.0], "spacing_Å": 6.6, "hidden_share": 0.95, "widest_opening_Å": 1.7, "charge_e": -0.38, "dipole_e_Å": 1.75, "work_function_eV": 3.15}, {"molecules": 4, "per_nm2": 2.5, "is": "one more than the full layer", "energy_of_adding": "In r²SCAN+rVV10 it's -0.77 eV between the first search's packings, and -0.46 between the lowest forms found. What lowered one of the two cells may lower the other too, so it probably lies between those.", "bonds_to_the_face": {"C–Ru": {"for_each_molecule": 2.5, "mean_Å": 2.24}, "N–Ru": {"for_each_molecule": 0.8, "mean_Å": 2.32}, "Si–Ru": {"for_each_molecule": 0.5, "mean_Å": 2.66}}, "heights_Å": [9.2, 9.6, 10.2, 10.4], "spacing_Å": 5.5, "hidden_share": 1.0, "widest_opening_Å": 0.0, "charge_e": -0.39, "dipole_e_Å": 1.92, "work_function_eV": 2.94}]}, "full_layer": {"criterion": "By our own criterion the layer is full once further molecules would each gain over 1.7 eV less than the first, on average. That is, roughly and within bounds of our own, how much more weakly a molecule could bind and still be taken up and stay at 200 °C.", "molecules": 3, "per_nm2": 1.9, "count_by_each_method_among_the_listed_coverages": {"r²SCAN+rVV10": 3, "rev-vdW-DF2": 3, "optB88-vdW": 4, "RPBE": 3}}, "values": [{"quantity": "the energy of adding the first molecule", "eV": {"r²SCAN+rVV10": -2.52, "rev-vdW-DF2": -2.01, "optB88-vdW": -2.1, "RPBE": 1.25}, "agreement": "The slab's 3 methods with dispersion agree on the sign, and span 0.51 eV, or 20% of r²SCAN+rVV10's value. RPBE, without dispersion, has the opposite sign to r²SCAN+rVV10."}, {"quantity": "the mean energy of adding a molecule, up to the full layer", "eV": {"rev-vdW-DF2": -1.5, "optB88-vdW": -1.63, "RPBE": 1.55}}], "notes": ["On a 3×3 mesh of k-points, r²SCAN+rVV10 moves the first molecule's energy by +0.03 eV (1%).", "On a 3×3 mesh of k-points, r²SCAN+rVV10 moves the full layer's mean energy by +0.03 eV (2%)."], "structure": {"about": "The full layer as r²SCAN+rVV10 relaxed it, in Å, without the hydrogens on carbon. The vacuum lies along +z.", "cell_in_the_plane": [[13.49, 0.0], [-6.74, 11.68]], "molecules": ["Si 4.99 9.42 15.31; C 3.21 9.42 15.83; C 5.40 10.64 13.97; C 7.22 16.63 22.58; C 7.71 15.43 21.79; C 6.67 14.89 20.81; C 7.12 13.63 20.09; C 6.08 13.05 19.14; C 6.52 11.74 18.51; C 5.55 11.20 17.47; C 6.01 9.88 16.84; C 4.74 6.73 15.34; N 5.56 7.80 14.73; C 6.96 7.53 15.13", "Si 0.52 4.69 14.63; C -0.94 5.64 15.37; C 1.44 7.04 13.81; C 1.80 10.92 19.27; C 2.69 10.21 20.28; C 2.33 8.75 20.51; C 2.50 7.87 19.28; C 2.26 6.39 19.57; C 2.52 5.47 18.37; C 1.53 5.64 17.23; C 1.81 4.68 16.06; C -1.51 2.79 15.15; N -0.17 2.97 14.59; C 0.71 1.95 15.14", "Si -1.89 11.88 15.32; C -3.64 11.74 15.95; C -1.40 13.08 13.97; C 3.63 18.49 18.02; C 2.32 18.31 18.77; C 1.52 17.10 18.30; C 0.27 16.86 19.13; C -0.76 15.95 18.46; C -0.27 14.56 18.08; C -1.36 13.77 17.35; C -0.89 12.40 16.83; C -2.16 9.17 15.31; N -1.32 10.25 14.76; C 0.06 10.03 15.24"], "atoms_of_the_face_that_they_are_bonded_to": "Ru 12.10 0.74 12.29; Ru 6.76 0.79 12.30; Ru 4.04 0.78 12.36; Ru 5.36 3.12 12.34; Ru -0.03 3.07 12.38; Ru 1.33 5.44 12.51; Ru 5.40 7.75 12.39; Ru 2.64 7.76 12.32; Ru 0.01 7.78 12.28; Ru 6.77 10.13 12.28; Ru 4.05 10.11 12.35; Ru -1.36 10.12 12.40"}, "notes_on_the_results": {"doubts": ["In the layer with a hole other bonds changed as DFT relaxed it (1 Si–C parted), which its energy includes."]}, "run_times": ["search for a layer's packing with the learned potential PET-MAD and D3(BJ), 5 runs (142 to 310 atoms): 368 to 1,396 s each on 32 vCPUs (Intel Xeon).", "r²SCAN+rVV10 relaxation, with the learned potential PET-MAD choosing the steps, 4 runs (100 to 226 atoms): 87 to 1,568 s each on 16 vCPUs (AMD EPYC, Intel Xeon).", "r²SCAN+rVV10 single point, with a search for lower electronic states, 7 runs (100 to 226 atoms): 1,852 to 6,491 s each on 16 vCPUs (AMD EPYC, Intel Xeon).", "anneals by molecular dynamics, and relaxations with a learned potential, and not DFT, 5 runs (142 to 310 atoms): 135 to 207 s each on one shared H100.", "r²SCAN+rVV10 start of a relaxation, with the learned potential PET-MAD choosing the steps, 20 runs (142 to 268 atoms): 253 to 3,602 s each on 16 vCPUs (AMD EPYC, Intel Xeon).", "a run of the DFT code that needed more memory (268 atoms): 885 s on 16 vCPUs (AMD EPYC).", "r²SCAN+rVV10 single point, with a search for lower electronic states, 5 runs (100 to 310 atoms): 1,088 to 3,362 s each on 32 vCPUs (AMD EPYC, Intel Xeon).", "r²SCAN+rVV10 start of a relaxation, with the learned potential PET-MAD choosing the steps, 5 runs (310 atoms): 150 to 1,279 s each on 32 vCPUs (AMD EPYC, Intel Xeon).", "r²SCAN+rVV10 relaxation of a molecule in the DFT code, with the learned potential PET-MAD choosing the steps (43 atoms): 110 s on 16 vCPUs (Intel Xeon).", "r²SCAN+rVV10 single point of a molecule in the DFT code, with a search for lower electronic states (43 atoms): 427 s on 16 vCPUs (Intel Xeon).", "r²SCAN+rVV10 relaxation of a molecule in the DFT code, with the learned potential PET-MAD choosing the steps (2 atoms): 13 s on 8 vCPUs (AMD EPYC).", "r²SCAN+rVV10 single point of a molecule in the DFT code, with a search for lower electronic states (2 atoms): 14 s on 8 vCPUs (AMD EPYC).", "search for a layer's weakest molecule with the learned potential PET-MAD and D3(BJ), 2 runs (226 to 268 atoms): 118 to 204 s each on 16 vCPUs (AMD EPYC, Intel Xeon).", "rev-vdW-DF2 single point, with a search for lower electronic states, 6 runs (100 to 268 atoms): 621 to 3,524 s each on 16 vCPUs (AMD EPYC, Intel Xeon).", "optB88-vdW single point, with a search for lower electronic states, 6 runs (100 to 268 atoms): 919 to 4,507 s each on 16 vCPUs (AMD EPYC, Intel Xeon).", "RPBE single point, with a search for lower electronic states, 6 runs (100 to 268 atoms): 694 to 3,530 s each on 16 vCPUs (AMD EPYC, Intel Xeon).", "rev-vdW-DF2 single point of a molecule in the DFT code, with a search for lower electronic states (43 atoms): 35 s on 16 vCPUs (AMD EPYC).", "optB88-vdW single point of a molecule in the DFT code, with a search for lower electronic states (43 atoms): 96 s on 16 vCPUs (Intel Xeon).", "RPBE single point of a molecule in the DFT code, with a search for lower electronic states (43 atoms): 38 s on 16 vCPUs (Intel Xeon).", "rev-vdW-DF2 single point of a molecule in the DFT code, with a search for lower electronic states (2 atoms): 14 s on 8 vCPUs (AMD EPYC).", "optB88-vdW single point of a molecule in the DFT code, with a search for lower electronic states (2 atoms): 14 s on 8 vCPUs (AMD EPYC).", "RPBE single point of a molecule in the DFT code, with a search for lower electronic states (2 atoms): 7 s on 8 vCPUs (AMD EPYC)."]}